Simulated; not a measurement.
{"formula": "Cd5GeBr12", "space_group": "C2/m", "property": "electric field gradients and quadrupole couplings", "method": {"name": "r²SCAN+rVV10", "program": "dft", "known_error": "In our tests on 74 crystals, 83 quadrupole couplings of various elements lay typically 10% from the measured ones, and within 25% four times in five, though small ones can be far off."}, "notes": ["The gradients are for atoms at rest. Vzz is the tensor's principal value of largest size. A coupling is the size of eQVzz/h, for the isotope's tabulated quadrupole moment Q (Stone, IAEA, INDC(NDS)-0833, 2021). A site's number counts its element's sites in the structure's order.", "The remaining notes are on the crystal's structure and ground state.", "The gap of a halide in r²SCAN+rVV10 is typically 25 to 35% too narrow, by our tests."], "structure": {"cell": {"a": 6.901, "b": 11.954, "c": 12.793, "beta": 100.36}, "sites": [["Cd", "2a", 0, 0, 0], ["Cd", "4g", 0, 0.3334, 0], ["Cd", "4h", 0, 0.1666, 0.5], ["Ge", "2d", 0, 0.5, 0.5], ["Br", "4i", 0.205, 0, 0.6258], ["Br", "4i", 0.3748, 0, 0.1245], ["Br", "8j", 0.1253, 0.1666, 0.8757], ["Br", "8j", 0.2104, 0.3315, 0.6258]], "relaxed_in": "r²SCAN+rVV10", "starting_structure": "a calculated one from the Alexandria database"}, "values": {"sites": {"Cd1": {"Vzz_1e21_V_per_m2": 0.78, "asymmetry": 0.02}, "Cd2": {"Vzz_1e21_V_per_m2": 0.78, "asymmetry": 0.08}, "Cd3": {"Vzz_1e21_V_per_m2": 0.57, "asymmetry": 0.01}, "Ge": {"Vzz_1e21_V_per_m2": 0.74, "asymmetry": 0.0, "isotope": "73Ge", "quadrupole_coupling_size_MHz": 3.5, "highest_NQR_line_MHz": 0.583}, "Br1": {"Vzz_1e21_V_per_m2": -3.41, "asymmetry": 0.02, "Vzz_axis": "at 51° to its shortest bond (to Cd)", "isotope": "79Br", "quadrupole_coupling_size_MHz": 25.5, "highest_NQR_line_MHz": 12.7}, "Br2": {"Vzz_1e21_V_per_m2": -4.2, "asymmetry": 0.0, "Vzz_axis": "at 55° to its shortest bond (to Cd)", "isotope": "79Br", "quadrupole_coupling_size_MHz": 31.4, "highest_NQR_line_MHz": 15.7}, "Br3": {"Vzz_1e21_V_per_m2": -4.23, "asymmetry": 0.02, "Vzz_axis": "at 55° to its shortest bond (to Cd)", "isotope": "79Br", "quadrupole_coupling_size_MHz": 31.5, "highest_NQR_line_MHz": 15.8}, "Br4": {"Vzz_1e21_V_per_m2": -3.42, "asymmetry": 0.01, "Vzz_axis": "at 51° to its shortest bond (to Cd)", "isotope": "79Br", "quadrupole_coupling_size_MHz": 25.5, "highest_NQR_line_MHz": 12.8}}}, "ground_state": {"method": "r²SCAN+rVV10", "program": "dft", "energy_above_hull_meV_per_atom": 5, "magnetic_order": "none"}, "notes_on_the_results": {"notes": ["By Löwdin's projections, Br2's p orbital along the axis of Vzz holds 1.89 electrons, and the two across it 1.86 each on average; Br3's p orbital along the axis of Vzz holds 1.88 electrons, and the two across it 1.86 each on average; Br4's p orbital along the axis of Vzz holds 1.86 electrons, and the two across it 1.81 each on average. These counts move charge from anions to cations, so they compare only between sites with like neighbours, and to about 0.03 electron. In our tests an imbalance of under 0.2 electron followed the gradient poorly."]}, "run_times": {"this_property": ["r²SCAN+rVV10 single point with electric field gradients (18 atoms, 105 k-points): 18 s on 16 vCPUs (Intel Xeon).", "r²SCAN+rVV10 single point (18 atoms, 105 k-points): 11 s on 16 vCPUs (AMD EPYC).", "Together these used 7.7 vCPU-minutes."]}}